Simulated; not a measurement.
{"formula": "Mg2Cu2Al3", "space_group": "C2/m", "property": "relaxed structure and formation energy", "method": {"name": "r²SCAN", "program": "dft", "known_error": "On alloys and other crystals with few anions or none in our tests, it missed measured formation enthalpies by 0.05 eV per atom and volumes by 1.5% on average. Its competing phases and elements may have used any of our builds. Put on one zero, their energies agreed within 0.13 meV per atom in nine of ten, but about one magnetic run in fifty ended in another state."}, "notes": ["A learned potential took the relaxation's first steps, and DFT finished it. No distortion of lower symmetry was looked for, except any that an order of spins or orbitals brings, so the crystal may be unstable against one.", "The hull is built from a list of measured and predicted phases of these elements, in the same method. Most of those were relaxed by a learned potential and then loosely by DFT, which in a few left the potential's cell as it was.", "In our tests the cohesive energies of 22 transition metals missed by 0.4 eV per atom on average, and a compound carries its elements' errors in proportion.", "The states at the Fermi level are averaged over about 0.1 eV.", "A label such as Al1 counts that element's sites, in the structure's order.", "The formation energy is relative to hcp Mg, fcc Cu and fcc Al.", "Our list of phases has no other structure of this formula, so none was compared."], "values": {"formation_energy_eV_per_atom": -0.174, "energy_above_hull_meV_per_atom": 28, "cohesive_energy_eV_per_atom": 3.31, "band_gap_eV": 0.0, "states_at_fermi_level_per_eV_per_atom": 0.25, "unenhanced_sommerfeld_coefficient_mJ_per_K2_per_mol_of_atoms": 0.6, "density_g_per_cm3": 3.75, "volume_Å3_per_atom": 16.23, "magnetic_order": "none", "dimensions_of_bonding": 3, "is_polar": false, "nearest_neighbours_Å": {"Cu–Al": 2.44, "Mg–Cu": 2.67}, "neighbours": {"Mg": "4 Cu (1 at 2.67, 1 at 2.81 and 2 at 2.87 Å), 8 Al at 2.96 to 3.13 Å and 2 Mg at 3.31 Å", "Cu": "5 Al (2 at 2.44, 1 at 2.45 and 2 at 2.60 Å), 4 Mg (1 at 2.67, 1 at 2.81 and 2 at 2.87 Å) and 1 Cu at 2.72 Å", "Al1": "4 Cu at 2.44 Å, 2 Al at 2.66 Å and 6 Mg (2 at 2.96 and 4 at 3.12 Å)", "Al2": "3 Cu (1 at 2.45 and 2 at 2.60 Å), 4 Al (1 at 2.66, 1 at 2.83 and 2 at 2.88 Å) and 5 Mg (2 at 3.00, 1 at 3.09 and 2 at 3.13 Å)"}, "lowest_mixture_of_other_formulas": [{"formula": "MgCuAl2", "space_group": "Cmcm", "share_of_atoms": 0.571, "formation_energy_eV_per_atom": -0.192, "structure_is_from": "the Materials Project"}, {"formula": "MgCuAl", "space_group": "Cmcm", "share_of_atoms": 0.429, "formation_energy_eV_per_atom": -0.215, "structure_is_from": "our own calculations"}], "energy_above_that_mixture_meV_per_atom": 28}, "structure": {"cell": {"a": 9.391, "b": 4.043, "c": 6.652, "beta": 115.9}, "sites": [["Mg", "4i", 0.3509, 0, 0.2117], ["Cu", "4i", 0.3691, 0, 0.8005], ["Al", "2a", 0, 0, 0], ["Al", "4i", 0.1297, 0, 0.4451]], "relaxed_in": "r²SCAN", "before_relaxation": {"source": "a calculated one from the Alexandria database", "space_group": "C2/m", "cell": {"a": 9.455, "b": 4.051, "c": 6.751, "beta": 115.87}, "sites": [["Mg", "4i", 0.3504, 0, 0.2095], ["Cu", "4i", 0.3669, 0, 0.7982], ["Al", "2a", 0, 0, 0], ["Al", "4i", 0.1274, 0, 0.4443]]}}, "notes_on_the_results": {"notes": ["The relaxed crystal is itself among the listed phases, one from Alexandria.", "No moments survive from a start with parallel spins."]}, "run_times": {"relaxation_and_ground_state": ["The learned potential PET-MAD, first guess at the structure, which DFT may not use (7 atoms): 12 s on 4 vCPUs (AMD EPYC).", "r²SCAN single point, 3 runs (7 atoms): from 8 s (100 k-points, spin-polarised) to 16 s (288 k-points, spin-polarised, light settings) on 4 vCPUs (AMD EPYC), summing to 33 s.", "r²SCAN single point (7 atoms, 882 k-points): 8 s on 16 vCPUs (AMD EPYC).", "r²SCAN relaxation, 2 runs (7 atoms): 9 s (360 k-points, 6 steps) and 13 s (882 k-points, 5 steps) on 16 vCPUs (AMD EPYC).", "r²SCAN single point with band energies (7 atoms, 400 k-points, bands at 539 k-points): 8 s on 16 vCPUs (AMD EPYC).", "Together these used 13 vCPU-minutes."]}}